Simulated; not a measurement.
{"formula": "Sr5O(AsO4)3", "space_group": "P6_3/m", "property": "effective masses", "method": {"name": "r²SCAN without spin–orbit coupling or phonons, as the bare bands' conductivity masses, averaged over each edge's carriers at 300 K", "program": "The DFT code and BoltzTraP2 26.3.1"}, "notes": ["A carrier's mass is the harmonic mean over directions.", "The distance to the next band is the least at one k-point, among the states within 0.1 eV of the edge.", "The moments are held in their order, which a real crystal may have lost at 300 K. Another order, even of nearly the same energy, can halve or double a heavy mass.", "Values are capped at 50 mₑ. A heavier mass is only rough, and the interpolation's noise can make it far too light.", "The remaining notes are on the crystal's structure and ground state.", "Where the moments lie on non-metals, the gap in r²SCAN can be far narrower than a hybrid functional's.", "r²SCAN can choose the wrong magnetic order, or give one to a crystal that really has none."], "caution": "Some of these results are doubtful; see the notes after them.", "structure": {"cell": {"a": 10.063, "c": 7.419}, "sites": [["Sr", "4f", "1/3", "2/3", 0.001], ["Sr", "6h", 0.0101, 0.2562, 0.25], ["As", "6h", 0.4, 0.3672, 0.25], ["O", "2a", 0, 0, 0.25], ["O", "6h", 0.1595, 0.6746, 0.25], ["O", "6h", 0.5327, 0.1272, 0.25], ["O", "12i", 0.0934, 0.3454, 0.5668]], "relaxed_in": "r²SCAN", "starting_structure": "a calculated one from the Alexandria database"}, "values": {"electron_mass_mₑ": 30, "electron_masses_by_direction_mₑ": {"in the ab plane": "over 50", "along c": 10}, "electron_density_of_states_mass_mₑ": 12, "effective_density_of_conduction_states_at_300_K_per_cm3": 1.1e+21, "conduction_bottom_at": "A", "distance_to_the_next_conduction_band_of_its_spin_eV": 2.86, "hole_mass_mₑ": 6.2, "hole_masses_by_direction_mₑ": {"in the ab plane": 4.2, "along c": "over 50"}, "hole_density_of_states_mass_mₑ": 10, "effective_density_of_valence_states_at_300_K_per_cm3": 8.3e+20, "valence_top_at": "A", "distance_to_the_next_valence_band_of_its_spin_eV": 0.0}, "ground_state": {"method": "r²SCAN", "program": "dft", "energy_above_hull_meV_per_atom": 21, "magnetic_order": "antiferromagnetic"}, "notes_on_the_results": {"notes": ["Electrons, whose edge lies at A: 830 mₑ in the ab plane and 10.1 along c, with a harmonic mean of 29.7. Their density-of-states mass, with all bands and valleys, is 12.3 mₑ. At the edge's own wavevector, the next band of its spin lies 3.95 eV higher. Among the states within 0.1 eV of the edge, that vertical distance falls to about 2.86 eV.", "Holes, whose edge lies at A: 4.24 mₑ in the ab plane and 110 along c, with a harmonic mean of 6.24. Their density-of-states mass, with all bands and valleys, is 10.3 mₑ. Two bands of one spin meet at the edge, to within 5 meV.", "The gap of these bands, 1.93 eV, is well under HSE06's, 3.57, so their edges may be other states than the real ones, or have other shapes."], "on_the_method": {"known_error": "We have no test on magnets or on bands as narrow as its electrons' and holes', whose masses depend strongly on the functional, and whose real carriers often hop as small polarons."}}, "run_times": {"this_property": ["r²SCAN single point with band energies, 6 runs (42 atoms, 80 k-points, spin-polarised): from 32 s (bands at 16 k-points) to 10 min (bands at 160 k-points) on 16 vCPUs, summing to 24 min.", "BoltzTraP2, band interpolation and Boltzmann transport (42 atoms, 30 bands, 47 irreducible k-points): 4 s on 4 vCPUs (Intel Xeon).", "Together these used 6.3 vCPU-hours."]}}